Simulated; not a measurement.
{"formula": "CsBr", "space_group": "Pm-3m", "property": "the electronic and static permittivities, Born charges and optical vibrations at Γ", "method": {"name": "the dielectric response, starting from the crystal as relaxed in BLYP", "program": "our DFT code", "run_in": "BLYP", "as_run": ["Our DFT code calculated the response to a field and the vibrations at Γ by perturbation theory in BLYP, for the relaxed crystal."], "by_quantity": ["birefringence: BLYP, of the electrons alone, at long wavelengths; in size", "refractive index: BLYP, of the electrons alone, at long wavelengths"], "in_general": "Perturbation theory gives the electronic permittivity and, except in most magnets, the Born charges. Where it can't take the ground state's functional, another stands in. Harmonic vibrations give the ions' part. Against measurements, r²SCAN's electronic permittivity was typically 5% off (HSE06's 2%), at worst 31% high or 66% low, and the top frequency 3%. Across 120 crystals, r²SCAN's static permittivity was typically 4% off below 20, and 21% above. Our DFT code gives the electrons' response and force constants. A repeat uses VASP. Our own scripts take slopes where runs give only forces or Berry phases, impose symmetry and sum rules, find the modes, and apply Gonze and Lee's formulas."}, "notes": ["Our DFT code calculated the response to a field and the vibrations at Γ by perturbation theory in BLYP, for the relaxed crystal."], "values": {"electronic_permittivity": 2.75, "static_permittivity": 12.2, "refractive_index": 1.657, "birefringence": 0, "lowest_optical_vibration_at_Γ_in_cm⁻¹": 44, "highest_vibration_at_Γ_without_the_longitudinal_shift_in_cm⁻¹": 44, "highest_vibration_at_Γ_with_the_longitudinal_shift_in_cm⁻¹": 92}, "structure": {"cell": {"a": 4.518}, "sites": [["Cs", "1a", 0, 0, 0], ["Br", "1b", 0.5, 0.5, 0.5]], "relaxed_in": "BLYP", "starting_structure": "a measured one from the Crystallography Open Database"}, "notes_on_the_results": {"notes": ["Electronic permittivity ε∞, with the ions held: 2.75. Well below the gap and above the vibrations, the mean gives a refractive index of 1.657.", "Born charges in e, as means over directions: Cs +1.30, Br −1.30.", "Static permittivity, with the ions free and the cell held: 12.2. The ions' part comes from the vibration at 44 cm⁻¹, whose kinetic energy is 62% Br and 38% Cs.", "Optical vibrations at Γ, without the longitudinal shift, in cm⁻¹: 44* (×3). Those marked * are infrared-active. With the field that a long polar wave brings, the highest frequency in any direction is 92 cm⁻¹."]}, "run_times": {"this_calculation": ["Our DFT code, BLYP DFPT Γ-point phonons, permittivity and Born charges with their ground state (2 atoms, 5×5×5 k-mesh, 6×6×6 k-mesh for the field's response in a reduced basis): 9 s on 4 vCPUs (Intel Xeon)."]}}